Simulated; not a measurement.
{"material": "amorphous Ta₆₁Mg₃₉ oxide", "family": "amorphous high-κ oxides", "design": {"base": "Ta", "second": "Mg", "second_percent": 39, "third": null, "third_percent": 0, "fourth": null, "fourth_percent": 0, "nitrogen": 0}, "nominal_atomic_percent": {"Mg": 13.38, "O": 65.69, "Ta": 20.93}, "method": "One cell of this glass, which learned potentials quenched from the melt and DFT then relaxed. One cell's values scatter about the glass's. Springs kept the hot anions from pairing. So fast a quench leaves more disorder than a real glass has, and the composition may really crystallise or unmix. VASP then calculated the cells in r²SCAN+rVV10 at one k-point, without spin. A cell counts as relaxed if no force is over 0.15 eV/Å. A learned potential proposes how the ions follow a strain or a field, and directions in which it slides are pinned. That can leave one cell's modulus a fifth too high. The moduli are Voigt's averages, an upper bound. Neighbours are counted within 1.32 times the cation's usual distance to its three nearest anions, and their means are over the cations. The mean bond length averages each kind of bond's median. The formation energy is from the elements' crystals and molecules, whose runs had their own cutoff and k-meshes, with no correction. The electrons' responses are plain r²SCAN's. The spectrum is of independent electrons on a finer mesh, with the empty bands raised by HSE06's shift. Tauc's line is fitted where α is 30,000 to 200,000 per cm, and no gap is given where it ends well below the cells' lowest transitions. The index is at 633 nm, from ε∞ in a finite field, with that spectrum's dispersion.", "check_against_measurements": {"summary": "Against measurements on dense films and bulk glasses of oxides and oxynitrides, this method's mean error, and its root-mean-square error in a change, were: density 1% low and 5% (45 cases); Young's modulus 18% low and 21% (29 cases); index 1% high and 3% (34 cases); dielectric constant κ 3% low and 37% (76 cases); Tauc gap 13% low and 23% (31 cases, and 1 with no value). Over amorphous materials of all sorts, they were 1% high and 2% for 50 bond lengths, and 1% high and 13% for 53 coordination numbers. No formation energy or thermal conductivity was compared.", "properties": {"density": {"bar": "met", "least_change_taken_as_resolved": "12%"}, "Young's modulus": {"bar": "missed, with an error in a change of 21% (23% among films), against a bar of 11% and 64% for predicting no change", "least_change_taken_as_resolved": "26%"}, "refractive index": {"bar": "missed, with an error in a change of 4.1% among films, against a bar of 3.5% and 19% for predicting no change", "least_change_taken_as_resolved": "7%"}, "dielectric constant κ": {"bar": "missed, with an error in a change of 37% (45% among films), against a bar of 15% and 90% for predicting no change", "least_change_taken_as_resolved": "57%"}, "Tauc gap": {"bar": "missed, with an error in a change of 23%, against a bar of 9% and 39% for predicting no change", "least_change_taken_as_resolved": "26%"}, "mean bond length": {"bar": "missed, with an error in a change of 2.7% among films, against a bar of 2% and 22% for predicting no change", "least_change_taken_as_resolved": "4%"}, "mean coordination number": {"bar": "missed, with an error in a change of 13% (15% among films), against a bar of 10% and 69% for predicting no change", "least_change_taken_as_resolved": "17%"}}}, "atoms_in_the_cell": {"Mg": 13, "O": 63, "Ta": 20}, "density_g_per_cm3": 6.536, "youngs_modulus_gpa": 99.001, "mean_coordination": 5.394, "mean_bond_length_angstrom": 1.989, "formation_energy_ev_per_atom": -3.028, "bulk_modulus_gpa": 94.739, "shear_modulus_gpa": 37.335, "failures": [], "structure_from_the_learned_potential": {"cubic_cell_side_angstrom": 10.834, "positions_angstrom": {"Mg": [[7.923, 7.948, 3.248], [9.921, 5.684, 5.209], [0.054, 1.079, 2.172], [7.046, 10.755, 5.268], [1.734, 9.021, 6.857], [7.556, 1.584, 2.261], [2.657, 8.287, 9.609], [10.425, 4.784, 8.424], [5.275, 9.076, 0.032], [1.326, 10.819, 4.595], [8.885, 4.603, 2.258], [7.24, 0.048, 8.539], [6.167, 2.976, 5.603]], "O": [[2.765, 0.881, 3.416], [5.826, 4.589, 4.66], [5.652, 0.846, 7.455], [0.901, 5.924, 5.803], [0.161, 9.901, 7.727], [0.758, 6.961, 2.067], [3.199, 3.606, 2.901], [2.32, 8.133, 3.396], [3.164, 10.208, 7.955], [4.645, 7.942, 9.269], [4.997, 1.85, 1.759], [10.548, 1.24, 0.237], [0.801, 2.347, 3.885], [7.038, 1.855, 9.572], [2.07, 7.409, 7.882], [9.571, 3.438, 9.434], [9.3, 7.973, 6.944], [2.257, 1.28, 6.051], [4.485, 9.67, 2.858], [10.777, 2.933, 6.536], [8.49, 9.485, 4.491], [4.124, 6.679, 2.875], [6.776, 8.736, 1.472], [1.523, 4.473, 8.131], [4.562, 0.064, 10.252], [3.513, 8.312, 0.675], [8.249, 3.05, 1.16], [7.881, 2.043, 5.493], [9.723, 7.215, 4.026], [1.152, 1.433, 8.729], [9.327, 8.118, 1.56], [2.641, 3.813, 5.911], [9.992, 9.109, 10.279], [3.082, 5.255, 0.849], [8.112, 0.356, 0.866], [9.985, 5.363, 0.858], [6.538, 0.681, 3.583], [1.763, 10.177, 10.211], [2.93, 9.737, 5.398], [2.81, 2.159, 0.263], [7.146, 9.295, 9.73], [6.629, 7.223, 7.067], [9.73, 6.546, 9.313], [6.986, 6.037, 9.292], [4.896, 3.594, 10.138], [0.512, 8.926, 5.266], [10.374, 0.538, 5.47], [3.573, 2.022, 8.258], [0.312, 10.085, 2.852], [1.416, 7.107, 10.614], [5.506, 4.543, 1.827], [3.572, 7.03, 5.629], [4.112, 5.412, 7.835], [5.23, 9.924, 5.486], [7.598, 6.004, 2.762], [5.967, 7.608, 4.165], [9.446, 4.118, 4.153], [4.529, 1.799, 4.943], [9.115, 0.6, 9.102], [8.062, 10.389, 6.903], [6.127, 3.644, 7.441], [9.021, 5.276, 7.005], [9.284, 1.565, 3.166]], "Ta": [[8.89, 2.145, 10.456], [4.058, 3.609, 1.044], [2.671, 6.988, 1.595], [1.568, 2.719, 7.353], [2.59, 2.657, 4.339], [5.454, 6.569, 8.368], [5.848, 5.753, 3.297], [8.369, 6.714, 7.918], [10.789, 10.647, 9.422], [3.992, 0.241, 6.52], [10.43, 7.006, 0.298], [9.598, 2.328, 4.838], [2.958, 0.805, 9.811], [4.713, 0.67, 3.163], [0.309, 8.306, 3.445], [4.166, 8.377, 4.349], [8.171, 9.404, 0.456], [9.532, 9.714, 6.026], [2.438, 5.932, 6.787], [5.519, 2.537, 8.687]]}}, "structure_relaxed_by_dft": {"cubic_cell_side_angstrom": 10.789, "positions_angstrom": {"Mg": [[7.878, 7.926, 3.261], [9.87, 5.643, 5.221], [0.037, 1.109, 2.184], [7.024, 10.703, 5.267], [1.712, 8.973, 6.814], [7.453, 1.631, 2.266], [2.686, 8.263, 9.55], [10.403, 4.804, 8.489], [5.299, 8.995, 10.779], [1.319, 10.744, 4.556], [8.867, 4.604, 2.257], [7.187, 0.06, 8.509], [6.138, 2.947, 5.569]], "O": [[2.744, 0.885, 3.404], [5.833, 4.52, 4.579], [5.625, 0.864, 7.411], [0.917, 5.874, 5.723], [0.142, 9.84, 7.695], [0.743, 6.883, 2.068], [3.243, 3.57, 2.901], [2.292, 8.111, 3.343], [3.134, 10.179, 7.931], [4.656, 7.912, 9.15], [5.058, 1.882, 1.727], [10.47, 1.208, 0.252], [0.771, 2.372, 3.835], [6.994, 1.88, 9.521], [2.036, 7.373, 7.855], [9.567, 3.408, 9.41], [9.28, 7.886, 6.85], [2.228, 1.272, 6.022], [4.467, 9.638, 2.834], [10.733, 2.897, 6.489], [8.462, 9.461, 4.448], [4.11, 6.67, 2.887], [6.778, 8.639, 1.476], [1.499, 4.464, 8.116], [4.57, 0.034, 10.221], [3.571, 8.24, 0.632], [8.211, 3.065, 1.171], [7.83, 1.988, 5.522], [9.658, 7.157, 4.037], [1.132, 1.409, 8.718], [9.377, 8.183, 1.656], [2.649, 3.789, 5.919], [9.93, 9.059, 10.256], [3.017, 5.212, 0.88], [7.988, 0.387, 0.876], [9.895, 5.385, 0.828], [6.488, 0.667, 3.596], [1.754, 10.116, 10.19], [2.911, 9.691, 5.36], [2.821, 2.137, 0.264], [7.122, 9.26, 9.702], [6.61, 7.111, 6.992], [9.719, 6.564, 9.274], [6.971, 6.017, 9.275], [4.869, 3.635, 10.061], [0.508, 8.882, 5.218], [10.338, 0.528, 5.434], [3.546, 2.029, 8.227], [0.331, 10.081, 2.844], [1.427, 7.13, 10.591], [5.497, 4.581, 1.748], [3.572, 7.007, 5.624], [4.056, 5.333, 7.813], [5.219, 9.84, 5.494], [7.593, 6.007, 2.72], [5.965, 7.585, 4.15], [9.367, 4.097, 4.15], [4.501, 1.764, 4.938], [9.051, 0.579, 9.076], [8.024, 10.303, 6.898], [6.118, 3.7, 7.377], [9.018, 5.204, 7.02], [9.195, 1.541, 3.162]], "Ta": [[8.819, 2.142, 10.422], [4.046, 3.604, 1.022], [2.661, 6.977, 1.591], [1.556, 2.709, 7.34], [2.556, 2.657, 4.327], [5.434, 6.482, 8.307], [5.847, 5.738, 3.256], [8.346, 6.664, 7.884], [10.744, 10.617, 9.39], [3.976, 0.236, 6.471], [10.394, 7.034, 0.314], [9.532, 2.306, 4.832], [2.967, 0.773, 9.761], [4.682, 0.688, 3.119], [0.24, 8.272, 3.383], [4.151, 8.335, 4.321], [8.145, 9.393, 0.48], [9.501, 9.651, 6.002], [2.422, 5.893, 6.761], [5.488, 2.579, 8.615]]}}, "run_times": ["melt and quench on the learned potential PET-MAD-S 1.6 (with VASP's single points, to correct its pressure), 6 runs (96 to 103 atoms): 3,370 to 5,355 s each on 4 vCPUs (AMD EPYC, Intel Xeon).", "r²SCAN+rVV10 relaxation in VASP, 6 runs (96 to 103 atoms): 344 to 2,009 s each on 16 vCPUs (AMD EPYC, Intel Xeon).", "r²SCAN response to a field in VASP, 4 runs (96 to 103 atoms): 780 to 1,807 s each on 16 vCPUs (AMD EPYC, Intel Xeon).", "r²SCAN+rVV10 force constants in VASP, 4 runs (96 to 103 atoms): 432 to 883 s each on 16 vCPUs (AMD EPYC, Intel Xeon).", "r²SCAN+rVV10 elastic constants in VASP, 6 runs (96 to 103 atoms): 702 to 1,763 s each on 16 vCPUs (AMD EPYC, Intel Xeon).", "HSE06 levels in VASP, 4 runs (96 to 103 atoms): 175 to 391 s each on 16 vCPUs (AMD EPYC, Intel Xeon).", "r²SCAN optical spectrum in VASP, 4 runs (96 to 103 atoms): 365 to 618 s each on 16 vCPUs (AMD EPYC, Intel Xeon)."]}